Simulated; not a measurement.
{"formula": "Cu2AuZnAl", "space_group": "P2_1/m", "property": "Mössbauer parameters", "of": {"nucleus": "197Au"}, "method": {"name": "r²SCAN", "program": "dft", "known_error": "Those of linear gold(I) were 11 to 38% too small, and those of square-planar gold(III) up to 1.9 mm/s off, most of all where the measured one is near zero."}, "notes": ["Spin–orbit coupling is left out, which can move the gradients at and beside Au. In our tests it moved some heavy elements' by next to nothing, and Bi's in Bi₂Se₃ by over half.", "The line was fitted to shifts from −1.47 to +2.45 mm/s, so one outside that range may be further off."], "structure": {"cell": {"a": 6.36, "b": 3.761, "c": 6.485, "beta": 104.57}, "sites": [["Cu", "2e", 0.0069, 0.25, 0.1461], ["Cu", "2e", 0.9669, 0.25, 0.5968], ["Au", "2e", 0.6624, 0.25, 0.8129], ["Zn", "2e", 0.3275, 0.25, 0.4862], ["Al", "2e", 0.2947, 0.25, 0.9022]], "relaxed_in": "r²SCAN", "starting_structure": "a calculated one from the Alexandria database"}, "values": {"sites": {"Au": {"isomer_shift_mm_per_s": null, "quadrupole_splitting_mm_per_s": 2.14, "Vzz_1e21_V_per_m2": 19.2, "asymmetry": 0.56, "Vzz_axis": "along b"}}}, "ground_state": {"method": "r²SCAN", "program": "dft", "energy_above_hull_meV_per_atom": 89, "magnetic_order": "none"}, "notes_on_the_results": {"notes": ["The parameters are for atoms at rest. Velocities are for the γ ray of 77.3 keV. The splitting has the sign of eQVzz, for the ground level's tabulated quadrupole moment Q of +547 mb (Stone, IAEA, INDC(NDS)-0833, 2021).", "At Au the isomer shift comes out as +4.35 mm/s.", "By Löwdin's projections in the DFT code, Au's d orbitals hold 9.66 electrons, and dxy + dx²−y² − (dxz + dyz)/2 − dz² is −0.02, with z along the axis of Vzz. These counts move charge from anions to cations, so they compare only between sites with like neighbours, and to about 0.03 electron. A positive imbalance makes Vzz more positive, but uneven p orbitals, which aren't counted, often outweigh it.", "The isomer shift is against a source in Pt, from the density at the nucleus by a straight line that is fitted to the measured shifts of 12 sites. It misses those by nearly a fifth of their range, so the shift isn't given as a value."]}, "run_times": {"this_property": ["r²SCAN single point with electric field gradients (10 atoms, 2,574 k-points): 73 s on 16 vCPUs (Intel Xeon).", "r²SCAN single point with electric field gradients on a coarser k-mesh as a check (10 atoms, 1,248 k-points): 2.1 min on 4 vCPUs (Intel Xeon).", "r²SCAN single point (10 atoms, 560 k-points): 24 s on 16 vCPUs (Intel Xeon).", "Together these used 34 vCPU-minutes."]}}